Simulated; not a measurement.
{"formula": "K2CdPb", "space_group": "Cmcm", "property": "lattice thermal conductivity", "of": {"temperature_K": 600}, "method": {"name": "the phonons' Boltzmann equation with three-phonon, four-phonon and isotope scattering, and wave-like tunnelling between branches, on forces from r²SCAN", "program": "The DFT code, phono3py 4.13 and FourPhonon 1.3, with our own scripts for the force constants", "known_error": "In our tests near 300 K, some in PBEsol, crystals that were too anharmonic for this method or had imaginary modes came out at 0.3 to 4 times the measured value."}, "notes": ["Wavevectors q are in the reciprocal axes of the conventional cell.", "The vibrations are calculated without spin–orbit coupling, which can shift them with such heavy atoms.", "The remaining notes are on the crystal's structure and ground state.", "A measured crystal that otherwise matches it is reported with a distortion to a lower symmetry, which the calculated one lacks.", "The crystal's relaxation began in space group Ama2 with 8 atoms in the primitive cell, and ended within 0.03 Å of the higher symmetry of space group Cmcm.", "The ground state's two gaps alone don't show whether spin–orbit coupling has inverted the bands.", "Without spin–orbit coupling, the gap in r²SCAN of a compound of Pb, Bi or Po can be far wider than the real one, as it is in PbTe and Bi₂Te₃."], "caution": "Some of these results are doubtful; see the notes after them.", "structure": {"cell": {"a": 11.027, "b": 8.646, "c": 6.504}, "sites": [["K", "8g", 0.1736, 0.354, 0.25], ["Cd", "4a", 0, 0, 0], ["Pb", "4c", 0, 0.7285, 0.25]], "relaxed_in": "r²SCAN", "starting_structure": "a measured one from the Crystallography Open Database"}, "values": {"conductivity_W_per_m_K": null}, "ground_state": {"method": "r²SCAN", "program": "dft", "energy_above_hull_meV_per_atom": 0, "magnetic_order": "none"}, "notes_on_the_results": {"notes": ["The conductivity isn't settled, since in displacements as large as thermal motion's at 600 K the cubic forces are 39.6% of the harmonic ones, and we trust force constants of the lattice at rest only up to 30%. The fitted force constants give no imaginary phonon.", "Its phonons' widths are on average 10.3% of their frequencies, where we trust this perturbation theory only up to 8%. Without four-phonon scattering, whose calculated rates are unsure once they are so high, the mean width would be 6.3%. The solution itself came to 0.33 W/(m K), as a mean over directions. That and the figures below may be far off, and count as no values. In our tests, crystals that were too anharmonic mostly came out at 0.4 to 0.9 times their measured conductivities, but CuI at 4 times. The force constants were fitted to the forces in 140 randomly displaced supercells, without the long-range forces of Born charges, for which the crystal's gap in r²SCAN is too narrow.", "By direction, the solution came to 0.30 W/(m K) along a, 0.31 along b and 0.37 along c.", "The heat capacity is 1.07 MJ/(m³ K). In displacements as large as classical thermal motion's, the cubic forces are 40% of the harmonic ones. The strongest bonds set that figure, which says little of a loosely held atom. Over all the modes, most of which carry little heat, the phonons' widths are on average 10.3% of their frequencies, and would be 6.3% without four-phonon scattering. Four-phonon collisions make 20% of the scattering of those that carry the heat.", "Half of the heat is carried by phonons below 21 cm⁻¹, and nine tenths below 80, in a spectrum that reaches 165 and whose widest gap runs from 121 to 130. Half is carried by free paths of over 8.1 nm, in modes that hold 0.89% of the heat capacity. Half is carried by phonons that are faster than 1.3 km/s, and half by those that live longer than 5.5 ps. These medians follow whichever modes still carry the heat, so more scattering can raise them.", "By frequency, in steps of 10 cm⁻¹ from zero, the shares of the heat are 16, 32, 26, 8, 1, 2, 2, 3, 3 and 2%, with 5% above 100. By branch, counted from the lowest at each wavevector, the first 6 carry 26, 29, 26, 2, 0 and 0%, and the other 18 together 17%.", "These are the 8 modes with the largest shares of the heat on this mesh of 1,386 wavevectors, each with its number of equivalent wavevectors, its frequency, speed and lifetime, and their joint share: branch 3 at q = (1/7, 0, 0), ×2, 11 cm⁻¹, 2.5 km/s, 29 ps, 2.6%; branch 2 at q = (1/7, 1/9, 1/11), ×8, 12 cm⁻¹, 1.7 km/s, 16 ps, 2.1%; branch 2 at q = (0, 1/9, 0), ×2, 8 cm⁻¹, 1.8 km/s, 48 ps, 2.1%; branch 3 at q = (1/7, 1/9, 1/11), ×8, 18 cm⁻¹, 2.3 km/s, 8.9 ps, 2.0%; branch 3 at q = (0, 1/9, 0), ×2, 11 cm⁻¹, 2.5 km/s, 24 ps, 2.0%; branch 2 at q = (0, 0, 1/11), ×2, 8 cm⁻¹, 1.7 km/s, 40 ps, 1.8%; branch 1 at q = (1/7, 1/9, 0), ×4, 9 cm⁻¹, 1.6 km/s, 28 ps, 1.7%; branch 2 at q = (1/7, 1/9, 0), ×4, 10 cm⁻¹, 1.6 km/s, 28 ps, 1.7%. The modes nearest Γ also stand for the longer waves that the mesh misses, so their shares, and those of the lowest frequencies, depend on the mesh. The four-phonon rates are sampled at random, so the lifetime and share of a mode that is scattered mostly that way can be far off.", "It would be 21% higher without four-phonon scattering, the same with one isotope of each element, and the same by relaxation times. Tunnelling between modes gives 25% of it, or 0.08 W/(m K), which is left out of the shares of the heat above. Our own correction for the longest sound waves, which phono3py's mesh samples poorly, gives 9% of the conductivity. In grains of 100 nm, whose walls scatter every phonon, it is 0.29 W/(m K), or 88% as much. That includes 0.08 W/(m K) of tunnelling, which was calculated again with the walls' scattering added to the modes' widths. Of the heat in those grains, tunnelling aside, half is carried below 22 cm⁻¹ and nine tenths below 83, and the lowest three branches carry 77%. With tunnelling, the conductivity within such a grain is 0.26 W/(m K) along a, 0.27 along b and 0.34 along c. Tunnelling isn't calculated again for the mean values without four-phonon scattering and with one isotope of each element, but is held at 0.08 W/(m K).", "By the fitted force constants, the lowest optical mode at Γ is 39 cm⁻¹, moving the atoms mostly along a, with 92% of its kinetic energy on Pb; and the lowest mode of the waves that double the cell, at the zone-boundary point q = (1, 0, 0), is 25 cm⁻¹, moving the atoms mostly along b, with 61% of its kinetic energy on Pb and 33% on Cd. Under 40 cm⁻¹ the fit can be off by tens of cm⁻¹, and can hide a weak instability. A mode can be low because its atoms are heavy, so these shares needn't show which atom is held most loosely.", "At 600 K its phonons are strongly damped. Heat then also shifts their frequencies, which is left out, and can change the value by a third or more.", "A separate calculation of its harmonic spectrum, by frozen waves, found no imaginary mode at its own wavevectors."]}, "run_times": {"this_property": ["Drawing of randomly displaced supercells: 1 s on 4 vCPUs (AMD EPYC).", "r²SCAN single point, 144 runs: from 15 s (24 atoms, 24 k-points) to 58 s (32 atoms, 24 k-points) on 16 vCPUs, summing to 60 min.", "phono3py and FourPhonon, phonon Boltzmann transport with three-phonon scattering and randomly sampled four-phonon processes, after a fit of force constants to given forces (8 atoms, 1,386 three-phonon q-points): 4.1 min on 16 vCPUs (AMD EPYC).", "Together these used 17 vCPU-hours."]}}